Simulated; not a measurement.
{"formula": "AgIn(HPO4)2", "space_group": "P2_1/c", "property": "orbital make-up of the electronic states", "method": {"name": "r²SCAN, with Löwdin's projections of the states", "program": "our DFT code", "known_error": "In our tests on 61 crystals, our DFT code and VASP agreed within 0.05 eV on a centre and 1 point on a share nine times in ten, but another choice of orbitals often changes a share by 10 to 60% of itself, and typically moves a centre by 0.1 eV, or by 0.3 for an early metal's d and 0.7 for a metal's p."}, "notes": ["Our DFT code projects the states on free atoms' orbitals, made orthogonal by Löwdin's method, and our own script averages over energy, so counts and shares are approximate.", "A shell's centre is the mean energy of the middle 80% of its filled states, over all its element's atoms, and its marks are the means around their 10% and 90% points. Its count includes its share of the bonds, so a formally empty shell has one too.", "What a shell has below the lowest energy that is counted, as in the 2s bands of N, O and F, is left out, so its count can be short.", "Energies are from the valence-band top, and states are counted down to −12 eV, or −17 for In 5s. A shell may have gaps between its marks, so its centre is a mean and needn't be a level. Weight in a distant band can pull a mark far out, and the centre too.", "The shares of the highest filled and the lowest empty state are means over any states that are degenerate with them. Those within 0.3 eV can differ, since a flatter band nearby can outweigh that state.", "These states are calculated without spin–orbit coupling, which would split In 5p.", "The remaining notes are on the crystal's structure and ground state.", "r²SCAN puts Cu's and Ag's filled d levels too high, so such a compound's gap is typically 0.8 to 1.5 eV too narrow, and can close."], "caution": "Some of these results are doubtful; see the notes after them.", "values": {"filled_shells": {"Ag 4d": {"electrons_per_atom": 9.9, "centre_eV": -1.03, "lower_mark_eV": -2.6, "upper_mark_eV": -0.2}, "In 5s": {"electrons_per_atom": 0.5, "centre_eV": -7.36, "lower_mark_eV": -9.6, "upper_mark_eV": -3.6}, "In 5p": {"electrons_per_atom": 0.8, "centre_eV": -5.66, "lower_mark_eV": -8.3, "upper_mark_eV": -2.8}, "H 1s": {"electrons_per_atom": 0.4, "centre_eV": -8.58, "lower_mark_eV": -10.0, "upper_mark_eV": -4.7}, "P 3p": {"electrons_per_atom": 1.1, "centre_eV": -6.08, "lower_mark_eV": -8.5, "upper_mark_eV": -3.5}, "O 2p": {"electrons_per_atom": 5.0, "centre_eV": -3.84, "lower_mark_eV": -7.8, "upper_mark_eV": -1.5}}, "shares_within_0.3_eV_of_the_valence_band_top_percent": {"Ag 4d": 68, "O 2p": 27, "P 3p": 1, "the rest": 4}, "shares_within_0.3_eV_of_the_conduction_band_bottom_percent": {"In 5s": 21, "O 2p": 4, "H 1s": 4, "Ag 4d": 1, "In 5p": 1, "P 3p": 1, "the rest": 68}, "shares_of_the_highest_filled_state_percent": {"Ag 4d": 69, "O 2p": 27, "P 3p": 1, "the rest": 3}, "shares_of_the_lowest_empty_state_percent": {"In 5s": 22, "H 1s": 4, "O 2p": 2, "Ag 4d": 1, "P 3p": 1, "the rest": 70}}, "structure": {"cell": {"a": 6.645, "b": 14.553, "c": 6.669, "beta": 95.55}, "sites": [["Ag", "4e", 0.2, 0.0703, 0.4847], ["In", "4e", 0.2355, 0.6076, 0.3777], ["H", "4e", 0.0489, 0.2179, 0.8034], ["H", "4e", 0.4526, 0.2379, 0.59], ["P", "4e", 0.2444, 0.1181, 0.9946], ["P", "4e", 0.2772, 0.6539, 0.8793], ["O", "4e", 0.0907, 0.0997, 0.1466], ["O", "4e", 0.17, 0.7464, 0.8491], ["O", "4e", 0.2056, 0.5986, 0.0549], ["O", "4e", 0.1861, 0.2081, 0.8701], ["O", "4e", 0.2439, 0.5944, 0.6926], ["O", "4e", 0.2587, 0.0383, 0.8469], ["O", "4e", 0.4496, 0.1435, 0.105], ["O", "4e", 0.4895, 0.173, 0.5687]], "relaxed_in": "r²SCAN", "starting_structure": "a calculated one from the Materials Project"}, "ground_state": {"method": "r²SCAN", "program": "our DFT code", "energy_above_hull_meV_per_atom": 0, "magnetic_order": "none"}, "notes_on_the_results": {"notes": ["The rest of the states lies in shells that aren't named, such as most elements' outer s, or in no orbital, as between the atoms. At the conduction-band bottom it is so large that the named shells are a poor description. Most metals' empty p shells aren't projected on, so their neighbours' counts and shares take in part of that weight."]}, "run_times": {"this_property": ["Our DFT code, r²SCAN single point with density of states (56 atoms, 48 k-points, 324-point k-mesh for the density of states): 3.0 min on 16 vCPUs (AMD EPYC)."]}}